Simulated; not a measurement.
{"formula": "Ag2HgSnTe2Se2", "space_group": "Fmm2", "property": "a calculation that gave no result", "of": {"calculation": "G₀W₀", "settings": {"start": "HSE06"}}, "method": {"name": "G₀W₀, for the crystal as relaxed in r²SCAN+rVV10", "program": "dft"}, "notes": ["The remaining notes are on the crystal's structure and ground state.", "r²SCAN+rVV10 puts Cu's and Ag's filled d levels too high, so such a compound's gap is typically 0.6 to 1.1 eV too narrow, and can close."], "caution": "Some of these results are doubtful; see the notes after them.", "structure": {"cell": {"a": 8.687, "b": 8.952, "c": 12.519}, "sites": [["Ag", "8b", 0.25, 0.25, 0], ["Hg", "4a", 0, 0, 0.2336], ["Sn", "4a", 0, 0, 0.7296], ["Te", "8c", 0, 0.2447, 0.8641], ["Se", "8d", 0.2409, 0, 0.6086]], "relaxed_in": "r²SCAN+rVV10", "starting_structure": "a calculated one from the Open Quantum Materials Database"}, "ground_state": {"method": "r²SCAN+rVV10", "program": "dft", "energy_above_hull_meV_per_atom": 47, "magnetic_order": "none"}, "notes_on_the_results": {"notes": ["Those differ slightly, which adds to the error of any difference between the runs, and can by itself fail a check.", "The basis couldn't be extrapolated, since the starting functional has too narrow a gap, or doesn't converge, on the coarser k-meshes to which we limit that step. It counts as no value, but on 64 k-points and with nothing extrapolated, the gap was 0.15 eV at the start and 0.15 in G₀W₀."]}, "run_times": {"this_calculation": ["G₀W₀@HSE06 quasiparticle energies with their ground state, 3 runs (8 atoms): from 16 s (2 k-points, 667 bands, 105 eV screening cutoff) to 50 s (32 k-points, 621 bands, 100 eV screening cutoff) on 16 vCPUs (AMD EPYC), summing to 87 s.", "G₀W₀@HSE06 quasiparticle energies with their ground state (8 atoms, 4×4×4 k-mesh, 621 bands, 100 eV screening cutoff): 2.0 min on 60 vCPUs (Intel Xeon).", "G₀W₀@HSE06 quasiparticle energies with their ground state (8 atoms, 2 k-points, 621 bands, 100 eV screening cutoff): 34 s on 4 vCPUs (Intel Xeon).", "G₀W₀@HSE06 quasiparticle energies with their ground state (8 atoms, 2 k-points, 2,389 bands, 260 eV screening cutoff): 13 min on 16 vCPUs (AMD EPYC).", "Together these used 5.9 vCPU-hours."]}}